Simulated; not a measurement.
{"formula": "CrMnAlC", "space_group": "P-3m1", "property": "optical response and colour of a metal", "method": {"name": "r²SCAN", "program": "dft", "known_error": "In our tests on 21 metals, its reflectance near 633 nm missed the measured one by 4 percentage points in the median, but by 19 to 28 in copper, TiN and AuAl₂, and in an earlier test by 38 in VN."}, "notes": ["The spectrum is that of independent particles, without local fields or spin–orbit coupling. The free electrons' damping isn't calculated, but taken as 0.1 eV. The transitions between bands are smeared by 0.1 eV, and their lifetimes, which would smooth peaks and dips, are left out.", "A reflectance is a flat surface's at normal incidence, and the colour is that of its mirror reflection in daylight. They and ε are means over polarisations. The film is free-standing and has that mean ε, and the sunlight is AM1.5G. The sphere is far smaller than the wavelength, and a value for a range is a mean over photon energy.", "These are the figures of the magnetic order that is given, and can change much with that order. The plasma energy and colour can be far off if the moments are false. Its magnetic order, with its orbitals, has less symmetry than the structure, and so adds to any difference between polarisations. Domains, or warmth, would average that part out.", "The lowest plasmon is taken as the first energy at which ε₁ rises through zero with an ε₂ under 2, or under 5 if that zero is sharp. The strongest peak of energy loss can lie far higher. Over 8 eV ε₁ often grazes zero, so the plasmon can be many eV wide, and another zero could have counted. Its energy hasn't been tested against measurement.", "The remaining notes are on the crystal's structure and ground state.", "r²SCAN puts the magnetic metals Cr, Fe and Co too low in energy beside many of their compounds, so one that has been made can seem unstable, most of all where that element is among its competing phases.", "r²SCAN can give a metal moments that are too large, or that the real one lacks, and can choose the wrong order."], "caution": "The crystal's structure or ground state is in some doubt; see the notes after the results.", "values": {"unscreened_plasma_energy_of_free_electrons_eV": 3.03, "least_unscreened_plasma_energy_over_polarisations_eV": 1.03, "polarisation_of_plasmon_and_onset": "across c", "lowest_plasmon_eV": 14.22, "interband_onset_eV": null, "reflectance_percent": {"450 nm": 44, "550 nm": 49, "633 nm": 49, "650 nm": 48}, "permittivity_at_633_nm": {"ε1": 9.2, "ε2": 20}, "interband_ε2": {"0.5 eV": 26, "0.75 eV": 27, "1 eV": 22, "1.25 eV": 27, "1.5 eV": 27, "2 eV": 20, "3 eV": 17, "5 eV": 14}, "colour_CIELAB": {"L*": 75, "a*": -1, "b*": 3, "C*": 4}, "sunlight_absorbed_by_an_opaque_piece_percent": 49, "daylight_through_a_10_nm_film_percent": 23, "width_of_hyperbolic_range_eV": 0.11, "absorption_of_a_small_sphere_in_water_um2_per_um3": {"400 to 700 nm": 12, "700 to 1350 nm": 4.7}, "mean_interband_ε2_from_800_to_2500_nm": 26}, "structure": {"cell": {"a": 2.84, "c": 12.664}, "sites": [["Cr", "2d", "1/3", "2/3", 0.0844], ["Mn", "2d", "1/3", "2/3", 0.4134], ["Al", "2d", "1/3", "2/3", 0.7539], ["C", "1a", 0, 0, 0], ["C", "1b", 0, 0, 0.5]], "relaxed_in": "r²SCAN", "starting_structure": "a calculated one, made by putting other elements into a structure from the Materials Project or the Crystallography Open Database and relaxing it with the learned potential PET-OMat"}, "ground_state": {"method": "r²SCAN", "program": "dft", "energy_above_hull_meV_per_atom": 16, "magnetic_order": "ferromagnetic", "kind_of_order_is_decided_in_this_method": false}, "notes_on_the_results": {"notes": ["The free electrons' plasma energy is 3.03 eV (3.6 across c and 1.0 along c). The plasmon is given for light polarised across c, where the crystal conducts best. That polarisation's ε₁ first rises through zero at 0.58 eV, but with an ε₂ of 31 that is too damped to count as a plasmon. The lowest zero that is sharp, or has little loss, is the plasmon at 14.22 eV.", "Up to 8 eV, the mean ε₂ of the transitions between bands has local peaks of 29 at 0.7 eV, 28 at 1.4 eV and 15 at 5.2 eV. For light polarised across c, the ε₂ of the transitions between bands is already over 1 at 0.3 eV, the lowest energy that is looked at, so no onset is given. A clear window, in which it stays under 1 just above the plasmon, is looked for only where the plasmon lies under 5 eV.", "At 633 nm, depending on the polarisation, it reflects 46% across c and 53% along c, a contrast of 7 points.", "The absorption of a small sphere of it in water has no strong, clear peak between 0.5 and 5 eV, but rises to 31 μm² per μm³ by 5 eV. The sphere's plasmon needs ε₁ near −3.5 and a small ε₂.", "From 0.3 eV, the lowest energy that is looked at, to 0.41 eV the crystal is hyperbolic: ε₁ is negative for one polarisation and positive for another, and in both larger in size than ε₂. The loss matters least at 0.30 eV, where ε is −97 + 58i across c and 46 + 22i along c. Its upper end is set by the negative ε₁, and just beyond it ε is −31 + 33i across c.", "The remaining notes are on the crystal's structure and ground state.", "The magnetic order is undecided, since the lowest states are too close to rank with confidence."]}, "run_times": {"this_property": ["r²SCAN single point with independent-particle optics (8 atoms, 1,296 k-points, 90 bands, k·p interpolation between the k-points, spin-polarised): 58 s on 16 vCPUs (AMD EPYC)."]}}